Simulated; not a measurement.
{"formula": "CaYO(BO3)", "space_group": "Pnma", "property": "large polarons", "method": {"name": "r²SCAN, by Fröhlich's model and Feynman's solution of it, from the band masses, the Born charges and the vibrations at Γ", "program": "dft", "known_error": "In our tests on six simple semiconductors and halides, the electrons' coupling lay within 20% of the value that follows from measurements in five (listed by Devreese, arXiv:cond-mat/0004497) and was half of it in CuCl (whose measured phonon we took from memory), and holes, edges of d or f bands and compounds of Pb, Bi or Po weren't tested."}, "notes": ["Masses are in electron masses, at the polar phonons' energy from each band edge, and α is the Fröhlich coupling. The model leaves out short-range forces, which can trap a carrier whatever its α.", "The remaining notes are on the crystal's structure and ground state.", "The gap in r²SCAN is typically 20 to 30% too narrow, by our tests."], "values": {"electron_frohlich_coupling": 2.53, "electron_polaron_binding_meV": 174, "electron_polaron_mass_m_e": 1.1, "hole_frohlich_coupling": 5.41, "hole_polaron_binding_meV": 386, "hole_polaron_mass_m_e": null, "mean_longitudinal_polar_phonon_meV": 66}, "structure": {"cell": {"a": 10.445, "b": 3.58, "c": 9.599}, "sites": [["Ca", "4c", 0.0834, 0.25, 0.1698], ["Y", "4c", 0.1126, 0.25, 0.5875], ["B", "4c", 0.1997, 0.25, 0.8685], ["O", "4c", 0.0065, 0.25, 0.3856], ["O", "4c", 0.0676, 0.25, 0.8511], ["O", "4c", 0.2511, 0.25, 0.0006], ["O", "4c", 0.2761, 0.25, 0.7502]], "relaxed_in": "r²SCAN", "starting_structure": "a calculated one from the Materials Project"}, "ground_state": {"method": "r²SCAN", "program": "dft", "energy_above_hull_meV_per_atom": 0, "magnetic_order": "none"}, "notes_on_the_results": {"notes": ["ε∞ is 3.14 and ε₀ is 10.1, and 1/ε∞ − 1/ε₀, as a mean over directions, is 0.219. The longitudinal polar modes that screen most lie between 36 and 160 meV. One mean stands for them only roughly.", "Electrons, at Γ: the conductivity mass is 0.62, and α uses ⟨√m⟩² = 0.62. Summed over the polar modes, α is 2.53, and with a mean phonon of 66 meV the length √(ħ/2mω) is 9.7 Å. The polaron is bound by 174 meV, and its mass is 1.1.", "Holes, at Γ: the conductivity mass is 2.8, and α uses ⟨√m⟩² = 2.8. Summed over the polar modes, α is 5.41, and with a mean phonon of 66 meV the length √(ħ/2mω) is 4.6 Å. The polaron is bound by 386 meV, and its mass is 18. With the band's anisotropy, the coupling adds to the polaron's mass, to first order, as α = 6.56 would in a round band. By direction and band, the masses run from about 1.1 to 7.0 or more, so one mass stands for them only roughly. The polaron's mass counts as no value, since at so strong a coupling it rises steeply with any error in α, and the carrier may trap itself.", "Each band within 0.12 eV of an edge is calculated out to 0.4 Å⁻¹ from it, and interpolated smoothly between the calculated directions. The conductivity mass is from the carriers' mean squared speed in those bands, by Boltzmann's weights. Their kT is set to two fifths of the phonons' energy, so that a parabolic band's current would be carried at that energy.", "For the coupling and the range of masses, a band is taken as a parabola in each direction, which understates α and the polaron's mass where it flattens further out. Where it doesn't reach the phonons' energy, the parabola is fitted where it comes nearest to that, and is rough. In the coupling, a split-off band counts by its Boltzmann factor at 300 K, or is left out if it's over 0.04 eV away and flat in some direction. A polaron's mass is the conductivity mass times the factor that Feynman's whole solution gives for the ellipsoid that best fits its band."]}, "run_times": {"this_property": ["r²SCAN DFPT Γ-point phonons, permittivity and Born charges with their ground state (28 atoms, 32 k-points, further k-points of its own for the field's response): 2.5 min on 4 vCPUs (AMD EPYC 9R45).", "r²SCAN single point with band energies (28 atoms, 32 k-points, bands at 56 k-points): 13 s on 16 vCPUs (AMD EPYC).", "Together these used 14 vCPU-minutes."]}}